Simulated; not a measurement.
{"formula": "Pd7SbTe2", "space_group": "I4/mmm", "property": "Mössbauer parameters", "of": {"nucleus": "121Sb"}, "method": {"name": "r²SCAN", "program": "dft", "known_error": "In our tests its isomer shifts missed 16 measured ones by 0.5 mm/s on average, and its quadrupole couplings missed 83 measured ones of various elements, three of them Sb's, by 10% in the median."}, "notes": ["The parameters are for atoms at rest. Velocities are for the γ ray of 37.13 keV. The coupling is eQVzz, for the ground level's tabulated quadrupole moment Q of −543 mb (Stone, IAEA, INDC(NDS)-0833, 2021).", "The isomer shift is against InSb, from the density at the nucleus by a straight line that is fitted to the measured shifts of 16 sites. In our tests that line put InSb itself at +0.47 mm/s, and not at zero. How well it ranks similar crystals hasn't been tested.", "Spin–orbit coupling is left out, which can move the gradients at and beside Sb and Te. In our tests it moved some heavy elements' by next to nothing, and Bi's in Bi₂Se₃ by over half."], "caution": "Some of these results are doubtful; see the notes after them.", "values": {"sites": {"Sb": {"isomer_shift_mm_per_s": 1.19, "quadrupole_coupling_mm_per_s": 1.32, "Vzz_1e21_V_per_m2": -3.01, "asymmetry": 0, "Vzz_axis": "along c"}}}, "structure": {"cell": {"a": 4.273, "c": 20.304}, "sites": [["Pd", "2a", 0, 0, 0], ["Pd", "4d", 0, 0.5, 0.25], ["Pd", "8g", 0, 0.5, 0.0881], ["Sb", "2b", 0, 0, 0.5], ["Te", "4e", 0, 0, 0.1687]], "relaxed_in": "r²SCAN", "starting_structure": "a calculated one from the Alexandria database"}, "ground_state": {"method": "r²SCAN", "program": "dft", "energy_above_hull_meV_per_atom": 75, "magnetic_order": "none"}, "notes_on_the_results": {"notes": ["At Sb, a coarser mesh of k-points changes the quadrupole coupling by 0.09 mm/s.", "By Löwdin's projections, Sb's valence shell holds 1.59 s and 3.29 p electrons, of which the p orbital along the axis of Vzz holds 1.11 electrons, and the two across it 1.09 each on average. These counts move charge from anions to cations, so they compare only between sites with like neighbours, and to about 0.03 electron. In our tests an imbalance of under 0.2 electron followed the gradient poorly. In a few test crystals an s electron was worth about −19 mm/s of shift, and a p electron +1."]}, "run_times": {"this_property": ["r²SCAN single point with electric field gradients, 2 runs (10 atoms): 8 s (1,125 k-points) and 15 s (2,304 k-points) on 16 vCPUs (AMD EPYC).", "r²SCAN single point (10 atoms, 512 k-points): 34 s on 4 vCPUs (Intel Xeon).", "Together these used 8.4 vCPU-minutes."]}}